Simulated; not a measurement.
{"title": "On α-AlF₃(01-12) with one added AlF₃ unit, one Al atom takes 1 TMEDA", "sort": "ligand addition", "process": "A model of a step in thermal atomic layer etching. Materials and reagents are varied systematically, so this pair needn't be a known or workable etch.", "surface": "α-AlF₃(01-12) with one added AlF₃ unit. The reacting atom is the added Al. It starts with 5 F as neighbours, of which 1 F is terminal.", "notation": "Each energy is that of its equation's right side less the left, so it's negative where energy is released. What isn't in square brackets is a gas. TMEDA is tetramethylethylenediamine.", "series": [{"series": "On fluorides and fluorinated surfaces, a metal atom takes 1 TMEDA", "what_changes": "the surface", "here": "α-AlF₃(01-12) with one added AlF₃ unit"}, {"series": "On surfaces of AlF₃, a metal atom takes 1 TMEDA", "what_changes": "the face or the site", "here": "α-AlF₃(01-12) with one added AlF₃ unit"}, {"series": "On α-AlF₃(01-12) with one added AlF₃ unit, one Al atom takes 1 of a neutral base", "what_changes": "the ligand", "here": "TMEDA"}], "method": {"slab": "The slab was cut from the crystal, at r²SCAN+rVV10's lattice, as a stoichiometric and nonpolar one whose ending the learned potential PET-MAD chose. Both its sides were relaxed in r²SCAN+rVV10 before its lowest atoms were held. One formula unit was then put on top, in the lowest place that the potential found, as a model of a rough surface. For this record DFT relaxed all but the 56 held atoms of the slab's 196 (Al₄₉F₁₄₇), in a periodic cell of 13.87 by 13.87 Å at 88° (1.92 nm²) that is 32.5 Å high.", "dft": "Plane-wave PAW DFT in our DFT code, with a cutoff of 570 eV (around which the plane waves fade out), the Γ point alone, Gaussian smearing of 0.02 eV and a dipole correction. Each gas is one molecule in a box, at the same cutoff. Structures were converged on r²SCAN+rVV10's own forces, to 0.03 eV/Å unless a doubt says otherwise, by our optimiser, in which a learned potential only chooses the next point. Each energy is then a single point with a search for lower electronic states, magnetic ones included. The values in HSE06-D3(BJ), rev-vdW-DF2, RPBE and ωB97M-V are such single points on r²SCAN+rVV10's structures, and not those methods' own minima or saddles. RPBE has no dispersion term, so can put a state that dispersion binds, as it does a large adsorbed molecule, far too high.", "search": "Each changed surface was searched with the potential PET-MAD-S 1.6, learned from r²SCAN without spin, with D3(BJ) added, in 240 to 480 relaxations from random starts, short hot dynamics, ligands placed anew and hops of anions. Only forms in which every ligand is whole and bonded to the reacting atom, and no other metal atom has moved by over 1.6 Å, were counted. Those counts include a deeper search, from new starts and with more moves of anions, for the surface without its Al atom and 3 F. The vacancy was also searched without the limit on moves, which gained 0.1 eV at most. Molecules' shapes and spins were searched with the learned potential OrbMol-v2. DFT relaxed the lowest one or few of each, and its own lowest is given. A lower form may exist.", "crystal": "The bulk crystal is AlF₃ in the space group R-3c, relaxed in r²SCAN+rVV10, with a 5×5×5 mesh of k-points."}, "known_errors": ["This sort of step hasn't been checked against measurements on surfaces.", "A search with twice the effort and another seed led DFT to a form of one of the changed surfaces over 0.1 eV lower in 11 of 46 repeated cases (by up to 1.33 eV). Those repeats were made without any deeper search. On halides, slabs with 1.5 to 2.1 times the atoms changed 12 cases' energies by 0.076 eV on average (2.1% of their mean size), and by at most 0.22. VASP, on the same structures and where it found the same total moments, changed 26 cases' energies by 0.035 eV on average (1.3% of their mean size), and by at most 0.18. A finer k-mesh changed 24 cases' energies by 0.007 eV on average (0.2% of their mean size), and by at most 0.08.", "With two or more ligands on the atom, one search alone can miss a far lower form. ", "Molecules and crystals passed our check of the changes between like cases, against measured or tabulated enthalpies, which include the vibrations that these energies lack. r²SCAN+rVV10's mean errors, with their shares of the enthalpies' mean size, were 0.17 eV (5%) for 19 sublimations of halides, 0.10 eV (9%) for 13 gaseous dimers and adducts, 0.31 eV (33%) for 9 gas reactions that each exchange two to four F for Cl (half of it from InF₃ alone) and 0.33 eV (35%) for 4 reactions that form gaseous acetylacetonates. In the first two groups its values mostly lie above the enthalpies. On r²SCAN+rVV10's structures the four shares were 4, 8, 50 and 52% in HSE06-D3(BJ); 11, 10, 39 and 46% in rev-vdW-DF2; 43, 42, 41 and 53% in RPBE; 4, 5, 35 and 24% in ωB97M-V.", "Energies are electronic ones, extrapolated to no smearing, with no zero-point, thermal or entropy terms and no spin–orbit coupling. They hold for this slab and coverage, and the slab's size wasn't varied for this case.", "These are differences between minima. No barrier was calculated, nor any decomposition of the ligands, and each gas is the one written molecule, though some would condense or form larger ones."], "values": [{"quantity": "energy to take up the last ligand", "definition": "[the starting surface] + TMEDA → [the surface with 1 TMEDA on its Al atom]", "eV": {"r²SCAN+rVV10": -2.77, "HSE06-D3(BJ)": -2.63, "rev-vdW-DF2": -2.59, "RPBE": -1.43, "ωB97M-V": -2.82}, "agreement": "The 4 methods with dispersion agree on the sign, and span 0.23 eV, or 8% of r²SCAN+rVV10's value. RPBE, without dispersion, has the same sign as r²SCAN+rVV10."}, {"quantity": "energy for the atom to leave with its ligands", "definition": "[the surface with 1 TMEDA on its Al atom] → [the surface without its Al atom and 3 F] + AlF₃(TMEDA)", "eV": {"r²SCAN+rVV10": 3.98, "HSE06-D3(BJ)": 3.71, "rev-vdW-DF2": 3.45, "RPBE": 1.93, "ωB97M-V": 3.9}, "agreement": "The 4 methods with dispersion agree on the sign, and span 0.53 eV, or 13% of r²SCAN+rVV10's value. RPBE, without dispersion, has the same sign as r²SCAN+rVV10."}, {"quantity": "energy for the atom to leave as its plain halide", "definition": "[the starting surface] → [the surface without its Al atom and 3 F] + AlF₃", "eV": {"r²SCAN+rVV10": 3.51, "HSE06-D3(BJ)": 3.19, "rev-vdW-DF2": 2.85, "RPBE": 1.82, "ωB97M-V": 3.32}, "agreement": "The 4 methods with dispersion agree on the sign, and span 0.66 eV, or 19% of r²SCAN+rVV10's value. RPBE, without dispersion, has the same sign as r²SCAN+rVV10."}, {"quantity": "energy of the whole removal from this site", "definition": "[the starting surface] + TMEDA → [the surface without its Al atom and 3 F] + AlF₃(TMEDA)", "eV": {"r²SCAN+rVV10": 1.21, "HSE06-D3(BJ)": 1.08, "rev-vdW-DF2": 0.86, "RPBE": 0.49, "ωB97M-V": 1.08}, "agreement": "The 4 methods with dispersion agree on the sign, and span 0.35 eV, or 29% of r²SCAN+rVV10's value. RPBE, without dispersion, has the same sign as r²SCAN+rVV10."}, {"quantity": "energy of the whole removal from the bulk crystal", "definition": "[one Al atom's share of the bulk crystal] + TMEDA → AlF₃(TMEDA)", "eV": {"r²SCAN+rVV10": 1.12, "HSE06-D3(BJ)": 1.02, "rev-vdW-DF2": 0.84, "RPBE": 0.49, "ωB97M-V": 1.01}, "agreement": "The 4 methods with dispersion agree on the sign, and span 0.28 eV, or 25% of r²SCAN+rVV10's value. RPBE, without dispersion, has the same sign as r²SCAN+rVV10."}], "notes": ["With 1 TMEDA, the Al atom has moved 2.1 Å from its site."], "states": {"about": "All of these are r²SCAN+rVV10's, unless a key names another method. An atom's number is its place in the cell, and a bonded neighbour is any atom within about 1.3 times the sum of the covalent radii. A slab's gap and edges are those of the whole thin slab at its k-points, surface states and underside included, so they aren't the material's own. Where a molecule has no bound empty level, its LUMO is a state of its box. The dipole is the whole cell's, and is positive where its positive end is on top. Numbers differ from state to state. Positions are those of the reacting atom, its ligands and their bonded neighbours, or of the atoms around a vacancy, with the vacuum along +z.", "each": [{"state": "the starting surface", "formula": "Al₄₉F₁₄₇", "bonded_neighbours_Å": {"Al193": "F195 1.63, F181 1.83, F196 1.84, F194 1.84, F183 1.85"}, "bonds_that_tie_it_to_the_surface_Å": {"Al193": [1.83, 1.84, 1.84, 1.85]}, "bader_charges_e": {"Al193": 2.64}, "gap_eV": {"r²SCAN+rVV10": 6.67, "HSE06-D3(BJ)": 8.11}, "band_edges_from_the_vacuum_eV": {"r²SCAN+rVV10": {"highest_filled": -9.94, "lowest_empty": -3.27}, "HSE06-D3(BJ)": {"highest_filled": -11.13, "lowest_empty": -3.02}}, "dipole_e_Å": 0.18, "positions_Å": "F181 3.50 0.83 16.38; F183 1.04 3.36 16.57; Al193 2.30 2.06 16.99; F194 1.07 0.82 16.41; F195 2.34 2.02 18.61; F196 3.59 3.25 16.41"}, {"state": "the surface with 1 TMEDA on its Al atom", "formula": "Al₄₉C₆H₁₆N₂F₁₄₇", "other_starts_relaxed_by_dft_lie_higher_by_eV": [0.11, 0.27, 0.52], "bonded_neighbours_Å": {"Al193": "F195 1.66, F194 1.75, F181 1.83, N197 1.98, N202 2.09"}, "bonds_that_tie_it_to_the_surface_Å": {"Al193": [1.75, 1.83]}, "ligands'_bonds_to_metal_atoms_Å": ["TMEDA: N197–Al193 1.98, N202–Al193 2.09"], "rise_from_its_starting_place_Å": 0.65, "bader_charges_e": {"Al193": 2.59, "N197": -1.24, "N202": -1.18, "sum over the ligands": 0.14}, "gap_eV": {"r²SCAN+rVV10": 6.58, "HSE06-D3(BJ)": 7.66}, "band_edges_from_the_vacuum_eV": {"r²SCAN+rVV10": {"highest_filled": -7.69, "lowest_empty": -1.11}, "HSE06-D3(BJ)": {"highest_filled": -8.52, "lowest_empty": -0.86}}, "dipole_e_Å": 2.52, "positions_Å": "F181 3.41 0.71 16.41; Al193 2.20 0.07 17.63; F194 1.01 0.11 16.35; F195 3.02 -1.33 17.98; N197 2.78 1.50 18.87; C198 2.21 2.80 18.43; C199 4.26 1.62 18.96; C200 2.25 1.09 20.19; C201 0.78 0.75 20.06; N202 0.60 -0.22 18.95; C203 0.70 -1.61 19.48; C204 -0.76 -0.05 18.37; H205 1.15 2.71 18.18; H206 2.75 3.14 17.56; H207 2.33 3.54 19.23; H208 4.69 0.64 19.14; H209 4.51 2.30 19.78; H210 4.64 2.04 18.03; H211 2.82 0.21 20.52; H212 2.41 1.89 20.92; H213 0.38 0.34 20.99; H214 0.21 1.65 19.82; H215 0.63 -2.31 18.65; H216 -0.13 -1.78 20.18; H217 1.65 -1.76 19.99; H218 -0.92 -0.82 17.62; H219 -0.86 0.93 17.91; H220 -1.51 -0.15 19.16"}, {"state": "TMEDA", "formula": "C₆H₁₆N₂", "bader_charges_e": {"N6": -1.03}}, {"state": "the surface without its Al atom and 3 F", "formula": "Al₄₈F₁₄₄", "bonded_neighbours_Å": {"F180": "Al35 1.66", "F192": "Al45 1.66", "Al45": "F192 1.66, F173 1.84, F169 1.84, F182 1.85, F174 1.86, F168 1.90", "Al34": "F150 1.73, F173 1.76, F149 1.76, F148 1.76, F152 1.76", "Al47": "F146 1.73, F65 1.75, F169 1.76, F145 1.76, F175 1.76", "F182": "Al16 1.76, Al45 1.85", "Al16": "F101 1.73, F102 1.75, F100 1.76, F182 1.76, F103 1.76"}, "gap_eV": {"r²SCAN+rVV10": 6.76, "HSE06-D3(BJ)": 8.2}, "dipole_e_Å": 0.0, "positions_Å": "Al16 -2.95 3.88 14.53; Al34 3.98 3.88 14.53; Al45 0.55 3.86 14.92; Al47 0.38 0.41 14.53; F180 3.59 0.81 16.50; F182 -1.21 4.09 14.41; F192 0.24 4.27 16.49"}, {"state": "AlF₃(TMEDA)", "formula": "AlC₆H₁₆N₂F₃", "bonded_neighbours_Å": {"Al1": "F4 1.68, F3 1.68, F2 1.70, N10 2.12, N5 2.21"}, "bader_charges_e": {"Al1": 2.59, "F2": -0.89, "F3": -0.89, "F4": -0.89, "N5": -1.13, "N10": -1.16}, "homo_lumo_gap_eV": {"r²SCAN+rVV10": 6.39, "HSE06-D3(BJ)": 6.82}, "positions_Å": "Al1 7.88 9.13 7.67; F2 7.54 10.26 6.46; F3 9.20 8.25 7.08; F4 6.36 8.44 7.88; N5 8.30 8.18 9.62; C6 7.18 8.33 10.56; C7 8.55 6.74 9.42; C8 9.51 8.85 10.11; C9 9.30 10.34 10.05; N10 8.84 10.71 8.69; C11 10.01 11.03 7.83; C12 7.97 11.91 8.75; H13 7.45 7.96 11.56; H14 6.87 9.38 10.64; H15 6.33 7.78 10.17; H16 9.39 6.62 8.74; H17 7.66 6.30 8.97; H18 8.76 6.25 10.37; H19 10.33 8.55 9.46; H20 9.76 8.54 11.14; H21 10.22 10.89 10.30; H22 8.54 10.65 10.77; H23 9.66 11.21 6.82; H24 10.53 11.91 8.23; H25 10.68 10.17 7.81; H26 8.50 12.74 9.22; H27 7.67 12.17 7.74; H28 7.07 11.68 9.33"}, {"state": "AlF₃", "formula": "AlF₃", "bonded_neighbours_Å": {"Al1": "F4 1.63, F3 1.63, F2 1.63"}, "bader_charges_e": {"Al1": 2.6, "F4": -0.87}}]}, "run_times": ["r²SCAN+rVV10 relaxation in our DFT code, with the learned potential PET-MAD choosing the steps, 7 runs (192 to 220 atoms): 95 to 476 s each on 16 vCPUs (AMD EPYC, Intel Xeon).", "r²SCAN+rVV10 single point in our DFT code, with a search for lower electronic states, 7 runs (192 to 220 atoms): 101 to 238 s each on 16 vCPUs (AMD EPYC, Intel Xeon).", "search for low forms with the learned potential PET-MAD and D3(BJ), 5 runs (192 to 220 atoms): 4,066 to 7,269 s each on 16 vCPUs (AMD EPYC, Intel Xeon).", "search for low forms with the learned potential PET-MAD and D3(BJ) (196 atoms): 4,768 s on 32 vCPUs (AMD EPYC).", "rev-vdW-DF2 single point in our DFT code, with a search for lower electronic states, 4 runs (192 to 220 atoms): 75 to 104 s each on 16 vCPUs (AMD EPYC).", "RPBE single point in our DFT code, with a search for lower electronic states, 4 runs (192 to 220 atoms): 63 to 95 s each on 16 vCPUs (AMD EPYC, Intel Xeon).", "HSE06-D3(BJ) single point in our DFT code, with a search for lower electronic states, 2 runs (196 to 220 atoms): 17 to 20 s each on one H200.", "ωB97M-V single point in our DFT code, with a search for lower electronic states, 2 runs (196 to 220 atoms): 52 to 61 s each on one H200.", "search for a molecule's low forms with the learned potential OrbMol-v2, 3 runs (4 to 28 atoms): 21 to 60 s each on 8 vCPUs (AMD EPYC, Intel Xeon).", "r²SCAN+rVV10 relaxation of a molecule in our DFT code, with the learned potential OrbMol-v2 choosing the steps, 3 runs (4 to 28 atoms): 13 to 97 s each on 16 vCPUs (AMD EPYC, Intel Xeon).", "r²SCAN+rVV10 single point of a molecule in our DFT code, with a search for lower electronic states, 2 runs (4 to 24 atoms): 29 to 62 s each on 8 vCPUs (AMD EPYC).", "rev-vdW-DF2 single point of a molecule in our DFT code, with a search for lower electronic states, 2 runs (4 to 24 atoms): 18 to 32 s each on 8 vCPUs (AMD EPYC).", "RPBE single point of a molecule in our DFT code, with a search for lower electronic states, 2 runs (4 to 24 atoms): 10 to 18 s each on 8 vCPUs (AMD EPYC).", "HSE06-D3(BJ) single point of a molecule in our DFT code, with a search for lower electronic states, 2 runs (24 to 28 atoms): 10 to 14 s each on one H200.", "ωB97M-V single point of a molecule in our DFT code, with a search for lower electronic states, 2 runs (24 to 28 atoms): 17 to 26 s each on one H200.", "HSE06-D3(BJ) single point in our DFT code, with a search for lower electronic states, 2 runs (192 atoms): 418 to 428 s each on 16 vCPUs (AMD EPYC).", "ωB97M-V single point in our DFT code, with a search for lower electronic states, 2 runs (192 atoms): 1,727 to 2,219 s each on 16 vCPUs (AMD EPYC).", "r²SCAN+rVV10 single point of a molecule in our DFT code, with a search for lower electronic states (28 atoms): 90 s on 16 vCPUs (Intel Xeon).", "rev-vdW-DF2 single point of a molecule in our DFT code, with a search for lower electronic states (28 atoms): 30 s on 16 vCPUs (AMD EPYC).", "RPBE single point of a molecule in our DFT code, with a search for lower electronic states (28 atoms): 31 s on 16 vCPUs (AMD EPYC).", "HSE06-D3(BJ) single point of a molecule in our DFT code, with a search for lower electronic states (4 atoms): 20 s on 8 vCPUs (AMD EPYC).", "ωB97M-V single point of a molecule in our DFT code, with a search for lower electronic states (4 atoms): 63 s on 8 vCPUs (AMD EPYC).", "r²SCAN+rVV10 single point of the bulk crystal in our DFT code, with a search for lower electronic states (8 atoms): 4 s on 16 vCPUs (AMD EPYC).", "rev-vdW-DF2 single point of the bulk crystal in our DFT code, with a search for lower electronic states (8 atoms): 4 s on 16 vCPUs (AMD EPYC).", "RPBE single point of the bulk crystal in our DFT code, with a search for lower electronic states (8 atoms): 3 s on 16 vCPUs (AMD EPYC).", "HSE06-D3(BJ) single point of the bulk crystal in our DFT code, with a search for lower electronic states (8 atoms): 42 s on 16 vCPUs (AMD EPYC).", "ωB97M-V single point of the bulk crystal in our DFT code, with a search for lower electronic states (8 atoms): 23 s on one H200."]}